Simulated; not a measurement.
{"formula": "Ag2HgSiSe2S2", "space_group": "C2", "property": "Seebeck coefficient against doping and temperature", "of": {"carriers": "holes"}, "method": {"name": "Boltzmann equation at a constant relaxation time, on r²SCAN's bands with spin–orbit coupling", "program": "The DFT code and BoltzTraP2 26.3.1", "known_error": "In our tests on 18 doped crystals with gaps under 1 eV in r²SCAN, it missed 76 measured coefficients by 24 μV/K in the median, and nine in ten by under 100."}, "notes": ["BoltzTraP2 interpolated the bands from 395 k-points that symmetry leaves distinct, and misses further points near the edges by about 1 meV.", "Each mass is that of one parabolic band with as many holes and the same conductivity or Seebeck coefficient. Those are of the holes alone, and count the undoped crystal's own among them.", "The values without an axis are for grains of all orientations side by side. In so low a symmetry the axes are the conductivity's principal ones, which are found anew at each doping and temperature.", "While one sign of carrier conducts, the coefficient depends on how the relaxation time changes with energy, and not on its length. The second set of values has scattering in proportion to the density of states, which in doped crystals missed measurements by more, nearly always falling short, and sometimes had the wrong sign.", "The highest power factor is sought among the dopings of 10¹⁷ to 10²¹ per cm³ that give the coefficient the carriers' own sign, and leave the Fermi level within 0.5 eV of the gap.", "Doping only moves the Fermi level in the static crystal's bands, which is crude at 10²¹ per cm³. Phonon drag and polarons are left out, and whether the crystal can be so doped or so heated isn't calculated.", "The remaining notes are on the crystal's structure and ground state.", "r²SCAN puts Cu's and Ag's filled d levels too high, so such a compound's gap is typically 0.6 to 1.1 eV too narrow, and can close."], "caution": "Some of these results are doubtful; see the notes after them.", "values": {"net_doping_per_cm3": [1e+18, 1e+19, 1e+20, 1e+21], "seebeck_coefficient_microvolt_per_K": {"300 K": [559, 363, 180, 59], "600 K": [616, 461, 268, 114], "900 K": [-146, 437, 327, 153]}, "seebeck_coefficient_with_scattering_by_density_of_states_microvolt_per_K": {"300 K": [478, 285, 126, -8], "600 K": [-35, 376, 198, 33], "900 K": [-368, -251, 224, 73]}, "seebeck_coefficient_by_axis_microvolt_per_K": {"best conducting": {"300 K": [558, 362, 179, 50], "600 K": [618, 454, 260, 99], "900 K": [-107, 439, 314, 137]}, "second": {"300 K": [564, 368, 183, 52], "600 K": [620, 458, 265, 106], "900 K": [-122, 441, 320, 144]}, "third": {"300 K": [537, 342, 170, 127], "600 K": [584, 517, 333, 190], "900 K": [-265, 420, 405, 221]}}, "conductivity_over_relaxation_time_1e18_per_ohm_m_s": {"300 K": [0.028, 0.28, 2.7, 21], "600 K": [0.025, 0.24, 2.3, 19], "900 K": [0.13, 0.22, 1.9, 16]}, "conductivity_over_relaxation_time_by_axis_1e18_per_ohm_m_s": {"best conducting": {"300 K": [0.042, 0.42, 4.0, 29], "600 K": [0.036, 0.35, 3.4, 25], "900 K": [0.15, 0.29, 2.7, 21]}, "second": {"300 K": [0.036, 0.36, 3.6, 27], "600 K": [0.032, 0.31, 3.0, 24], "900 K": [0.15, 0.27, 2.4, 20]}, "third": {"300 K": [0.0063, 0.062, 0.54, 6.3], "600 K": [0.0065, 0.059, 0.59, 7.3], "900 K": [0.081, 0.081, 0.69, 7.6]}}, "undoped_seebeck_coefficient_microvolt_per_K": {"600 K": -369, "900 K": -261}, "undoped_seebeck_coefficient_with_scattering_by_density_of_states_microvolt_per_K": {"600 K": -519, "900 K": -339}, "undoped_seebeck_coefficient_by_axis_microvolt_per_K": {"best conducting": {"600 K": -319, "900 K": -237}, "second": {"600 K": -341, "900 K": -248}, "third": {"600 K": -499, "900 K": -324}}, "undoped_conductivity_over_relaxation_time_1e18_per_ohm_m_s": {"600 K": 0.012, "900 K": 0.16}, "undoped_conductivity_over_relaxation_time_by_axis_1e18_per_ohm_m_s": {"best conducting": {"600 K": 0.014, "900 K": 0.19}, "second": {"600 K": 0.013, "900 K": 0.19}, "third": {"600 K": 0.008, "900 K": 0.11}}, "undoped_carriers_of_each_sign_per_cm3": {"600 K": 7.2e+16, "900 K": 1.1e+18}, "fermi_level_below_the_valence_band_top_eV": {"300 K": [-0.1, -0.04, 0.04, 0.19], "600 K": [-0.26, -0.14, -0.01, 0.16], "900 K": [-0.41, -0.28, -0.09, 0.12]}, "conductivity_mass_in_electron_masses": {"300 K": [1.0, 1.0, 1.0, 1.4], "600 K": [1.2, 1.2, 1.2, 1.5], "900 K": [1.4, 1.4, 1.5, 1.7]}, "seebeck_mass_in_electron_masses": {"300 K": [1.7, 1.7, 1.7, 2.0], "600 K": [1.8, 1.8, 1.8, 2.1], "900 K": [2.0, 2.0, 2.0, 2.1]}, "highest_power_factor_over_relaxation_time_1e10_W_per_m_K2_s": {"300 K": 9.2, "600 K": 24, "900 K": 38}, "doping_at_that_power_factor_per_cm3": {"300 K": 2e+20, "600 K": 9e+20, "900 K": 9e+20}, "seebeck_coefficient_at_that_power_factor_microvolt_per_K": {"300 K": 147, "600 K": 121, "900 K": 158}, "gap_of_these_bands_eV": 0.62}, "structure": {"cell": {"a": 13.01, "b": 5.686, "c": 5.719, "beta": 115.34}, "sites": [["Ag", "4c", 0.2474, 0, 0.2932], ["Hg", "2a", 0, 0.567, 0], ["Si", "2b", 0, 0.0476, 0.5], ["Se", "4c", 0.1254, 0.8135, 0.8263], ["S", "4c", 0.1044, 0.2489, 0.3724]], "relaxed_in": "r²SCAN", "starting_structure": "a calculated one from the Open Quantum Materials Database"}, "ground_state": {"method": "r²SCAN", "program": "dft", "energy_above_hull_meV_per_atom": 37, "magnetic_order": "none"}, "notes_on_the_results": {"notes": ["The undoped crystal's own electrons and holes change the coefficient by 10 μV/K or more up to 10¹⁸ per cm³ at 600 K and up to 10¹⁹ at 900 K, and the second set's often at heavier doping and lower temperature too. Those values, of which some even have their sign reversed, hang on the gap, and on giving electrons and holes the same relaxation time. r²SCAN usually makes a gap too narrow. HSE06 gives these bands a gap of 1.25 eV.", "The bands have a gap of 0.62 eV, against a gap of 0.65 eV without spin–orbit coupling.", "Within 0.3 eV of their top, the valence bands have maxima at a point near k = (0.01, 0.43, −0.5) (2 valleys, in one spin–orbit branch), at the zone-boundary point k = (0.5, 0.5, −0.5) (one valley, in one spin–orbit branch, 0.04 eV lower), at Γ (one valley, 0.16 eV lower) and at a point near k = (0.44, 0, 0.4) (2 valleys, in one spin–orbit branch, 0.24 eV lower). Here k is in the reciprocal axes of the conventional cell. Valleys with a barrier of under 15 meV between them count as one. Where the coupling parts the spins, a valley that is named for a point may lie beside it.", "The undoped values hang on the gap, and the coefficient above all on the assumption that electrons and holes have the same relaxation time. At 600 K they hold only for a perfect crystal, since a real one's defects can outnumber so few carriers. At 300 K the gap is too wide for the sums to give them."]}, "run_times": {"this_property": ["r²SCAN+SOC single point with band energies, 4 runs (8 atoms, 96 k-points): from 15 s (bands at 18 k-points) to 52 s (bands at 212 k-points) on 16 vCPUs (AMD EPYC), summing to 2.1 min.", "BoltzTraP2, band interpolation and Boltzmann transport (8 atoms, 10 bands, 395 irreducible k-points): 21 s on 4 vCPUs (AMD EPYC).", "BoltzTraP2, band interpolation and search for valleys (8 atoms, 10 bands, 395 irreducible k-points): 18 s on 4 vCPUs (AMD EPYC).", "Together these used 37 vCPU-minutes."]}}